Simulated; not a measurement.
{"title": "The residual resistivity of NiSi (MnP type) with Nb on sites of Ni, 6.2 for each 100 of all its sites, which is 12% of its Ni sites", "composition, at.%": {"Ni": 43.8, "Si": 50.0, "Nb": 6.2}, "the perfect crystal": "NiSi (MnP type), Pnma (62)", "series": ["The residual resistivity of NiSi (MnP type) with Nb on sites of Ni", "The residual resistivity of NiSi (MnP type) with defects, about 6 for each 100 of all the crystal's sites", "The residual resistivity of silicides with Nb on sites of the other element, about 6 for each 100 of all the crystal's sites"], "method": "The Kubo–Greenwood formula, summed by our own script on the levels and velocities of plane-wave PAW DFT in VASP 6.6.1, in r²SCAN, PBEsol and LDA, all on structures that PBEsol relaxed at 400 eV on 2×2×2 k-points. Each method has one self-consistent run on each cell, on 8 other inequivalent k-points, at 400 eV, with a Gaussian smearing of 0.1 eV and the PBE PAW datasets Si, Ni and Nb_pv. These cells have no spin, since PBEsol, begun with parallel moments, had kept none over 0.15 μB by the end of its relaxation, though its iterations can lose weak ones. A periodic cell conducts perfectly by itself, so each one's conductivity, as a mean over directions, was summed with an added scattering rate η of 0.1 to 0.5 eV (a Lorentzian's half width), and fitted to 1/(ρ + aη) + cη. The result is the cells' mean ρ, and the extrapolation is our own. The atoms are at rest, so it leaves out phonons, as well as grain boundaries, surfaces, spin–orbit coupling and localisation beyond the cell.", "structures found by": "Three supercells of different shapes each had 96 Ni and 96 Si sites. In each, 12 random Ni atoms were replaced by Nb. Each cell was shaken and relaxed on the learned potential PET-MAD, and PBEsol then relaxed its atoms and its cell. The disorder is frozen in, and wasn't annealed. We didn't calculate whether the crystal would hold so much, or would hold it in this form, so a real film may instead have other defects, clusters or a second phase.", "our tests": "We compared about 680 of our results with about 3 defects for each 100 sites, in PBEsol, with the dilute limit by another method and program, which they needn't match exactly. In hosts with ample carriers, about 530 defects with no spin gave a median of 0.99 times that limit, with four fifths between 0.78 and 1.22 times, and all between 0.3 and 2.5. Another 70 weak scatterers, whose limit is under 5 µΩ·cm, gave 0.8 to 2.3 times, and 34 that were run with spin 0.2 to 1.9. In semimetals and other hosts with few carriers, 46 gave 0.1 to 3.3 times. That leaves out the cases that we call unresolved and ten whose guests lay in another place, and no larger amount was compared. The functionals share these errors, so their spread is no bound on them.", "lab check": "This method narrowly passed its lab check on crystals. r²SCAN (or PBEsol, for three with moments) was off by a factor of 1.32 on average, where our limit for passing is 1.35, against the measured residual resistivities of 21 crystals with 2 to 26% of vacancies or solutes. It gave 0.6 to 1.3 times the measured value, but 3.5 times for one nitride whose perfect crystal is unstable. It put in the right order all ten pairs that differ only in amount, and whose measured values differ by over 20%. None had interstitials or exchanged atoms, and none was of NiAl, TiN, Ru, Mo, Rh or Ir.", "doubts": ["Some of these results are doubtful; see the notes after them."], "results": {"r²SCAN": {"the residual resistivity, in µΩ·cm": 176, "the same from each cell alone, µΩ·cm": [178, 189, 162], "the same from η of 0.2 to 0.6 eV, µΩ·cm": 177, "the same for the perfect crystal, which should give zero, µΩ·cm": 0.9, "states at the Fermi level, per eV and atom": 0.34, "the perfect crystal's states there": 0.26}, "PBEsol": {"the residual resistivity, in µΩ·cm": 172, "the same from each cell alone, µΩ·cm": [170, 184, 161], "the same from η of 0.2 to 0.6 eV, µΩ·cm": 172, "the same for the perfect crystal, which should give zero, µΩ·cm": 1.0, "states at the Fermi level, per eV and atom": 0.37, "the perfect crystal's states there": 0.27}, "LDA": {"the residual resistivity, in µΩ·cm": 171, "the same from each cell alone, µΩ·cm": [169, 182, 160], "the same from η of 0.2 to 0.6 eV, µΩ·cm": 171, "the same for the perfect crystal, which should give zero, µΩ·cm": 0.9, "states at the Fermi level, per eV and atom": 0.36, "the perfect crystal's states there": 0.27}}, "the methods' range, as % of their mean": 3, "the resistivity over the number of defects for each 100 of all the sites, µΩ·cm": {"r²SCAN": 28, "PBEsol": 28, "LDA": 27}, "each element's rough share of the states at the Fermi level within the atoms' spheres, in r²SCAN, %": {"Ni": 64, "Si": 15, "Nb": 20}, "the relaxed cells, in PBEsol": {"density, g/cm³": 6.07, "the perfect crystal's density, g/cm³": 6.09, "swelling over the perfect crystal with as many sites, % by volume (unsure by 0.5 points or more)": 5.3, "the largest principal strain of any cell against the perfect crystal, at equal volumes, % (unsure by up to 2 points)": 4.9, "rms move of the atoms from their sites, Å": 0.21, "shortest and typical distance from an atom of the first element to the nearest of the second, Å": {"Nb–Nb": [2.57, 3.32], "Nb–Ni": [2.52, 2.67], "Nb–Si": [2.42, 2.48], "Ni–Ni": [2.44, 2.64], "Ni–Si": [2.17, 2.28], "Si–Si": [2.41, 2.58]}}, "the first cell": {"vectors, Å": [[-0.037, 6.746, -11.332], [-10.458, -6.69, -5.668], [-10.465, 6.737, 5.627]], "atoms, Å": [["Si", -14.73, 0.79, -5.13], ["Si", -13.95, 2.52, -2.26], ["Si", -11.26, 2.43, -0.55], ["Si", -12.09, 0.84, -3.27], ["Si", -14.93, 0.63, 0.44], ["Si", -14.12, 9.29, -8.05], ["Si", -11.53, 9.24, -6.18], ["Si", -12.22, 7.59, -8.93], ["Si", -14.65, 4.17, -10.8], ["Si", -14.0, 5.97, -8.04], ["Si", -11.48, 5.88, -6.13], ["Si", -12.14, 4.25, -9.05], ["Si", -14.69, 4.18, -5.09], ["Si", -14.06, 5.99, -2.5], ["Si", -11.19, 5.74, -0.56], ["Si", -12.3, 4.05, -3.4], ["Si", -14.93, 4.39, 0.21], ["Si", -3.6, -1.02, -2.52], ["Si", -11.25, 12.48, -6.15], ["Si", -12.13, 3.96, 2.43], ["Si", -14.78, 7.66, -5.23], ["Si", -3.66, 2.61, -8.02], ["Si", -0.94, 2.76, -5.97], ["Si", -12.38, 7.81, -3.35], ["Si", -9.65, -2.16, -5.34], ["Si", -8.72, -0.78, -2.35], ["Si", -6.25, 5.93, -11.84], ["Si", -6.91, -2.47, -3.21], ["Si", -9.51, 0.94, -10.97], ["Si", -8.82, 2.6, -8.08], ["Si", -6.24, 2.71, -6.22], ["Si", -6.9, 0.97, -8.98], ["Si", -9.46, 0.97, -5.18], ["Si", -8.7, 2.56, -2.46], ["Si", -5.83, 2.36, -0.75], ["Si", -6.88, 0.9, -3.41], ["Si", -9.48, 0.8, 0.37], ["Si", -8.85, 9.15, -7.98], ["Si", -6.21, 9.13, -6.23], ["Si", -7.07, 7.42, -8.88], ["Si", -9.55, 4.24, -10.9], ["Si", -8.91, 5.88, -8.08], ["Si", -6.25, 5.94, -6.11], ["Si", -6.91, 4.29, -9.02], ["Si", -9.54, 4.3, -5.24], ["Si", -8.65, 5.9, -2.22], ["Si", -6.15, 6.14, -0.47], ["Si", -6.93, 4.33, -3.23], ["Si", -9.67, 4.23, 0.68], ["Si", -8.74, 5.88, 3.36], ["Si", -16.5, 5.48, -11.7], ["Si", -7.11, 4.34, 2.25], ["Si", -9.62, 7.5, -5.28], ["Si", -8.89, 9.25, -2.54], ["Si", -16.56, 2.37, -5.82], ["Si", -6.93, 7.67, -3.27], ["Si", -9.67, 7.71, 0.39], ["Si", -19.13, 2.55, -2.16], ["Si", -16.3, 2.63, -0.72], ["Si", -17.29, 0.81, -3.17], ["Si", -9.58, 10.79, -5.24], ["Si", -19.32, 5.86, -8.09], ["Si", -16.59, 6.06, -6.06], ["Si", -17.5, 4.03, -9.08], ["Si", -4.63, 1.01, -5.17], ["Si", -3.65, 2.65, -2.48], ["Si", -11.2, -4.0, -6.19], ["Si", -2.48, 0.81, -3.81], ["Si", -4.15, 0.82, 0.37], ["Si", -13.9, 2.57, -13.74], ["Si", -11.38, 2.56, -11.89], ["Si", -12.13, 0.88, -14.76], ["Si", -4.38, 4.33, -10.88], ["Si", -3.54, 5.93, -8.14], ["Si", -11.4, -0.75, -11.85], ["Si", -1.7, 4.16, -8.93], ["Si", -4.37, 4.44, -5.28], ["Si", -14.04, -0.68, -8.08], ["Si", -11.41, -0.67, -6.11], ["Si", -12.21, -2.15, -9.04], ["Si", -14.65, -2.45, -5.35], ["Si", -13.98, -0.96, -2.45], ["Si", -11.4, 5.94, -11.84], ["Si", -12.07, -2.42, -3.3], ["Si", -14.76, 0.89, -11.03], ["Si", -13.86, 2.45, -8.15], ["Si", -11.42, 2.56, -6.12], ["Si", -12.11, 0.91, -8.95], ["Si", -9.65, 0.76, -16.14], ["Si", -8.8, 2.57, -13.72], ["Si", -6.23, 2.52, -11.84], ["Si", -17.42, 7.61, -9.09], ["Si", -9.68, -2.51, -10.56], ["Si", -8.77, -0.61, -8.12], ["Si", -6.24, -0.77, -6.21], ["Si", -17.42, 4.3, -3.44], ["Ni", -15.49, 0.7, -1.78], ["Ni", -13.12, 2.39, -4.6], ["Ni", -10.48, 2.63, -3.92], ["Ni", -13.02, 0.68, -1.16], ["Ni", -15.71, 7.57, -7.5], ["Ni", -10.52, 2.37, 1.75], ["Ni", -13.09, 7.62, -6.74], ["Ni", -13.12, 5.97, -10.29], ["Ni", -10.55, 5.91, -9.63], ["Ni", -13.0, 4.19, -6.81], ["Ni", -15.67, 4.36, -1.98], ["Ni", -13.23, 5.94, -4.66], ["Ni", -12.99, 4.4, -1.27], ["Ni", -5.26, 4.22, -13.08], ["Ni", -13.18, 5.43, 0.98], ["Ni", -13.09, 11.05, -6.75], ["Ni", -5.25, 0.95, -7.4], ["Ni", -13.24, 9.43, -4.68], ["Ni", -10.61, 9.13, -4.0], ["Ni", -10.4, 4.28, -13.1], ["Ni", -7.9, -0.84, -4.6], ["Ni", -5.37, -0.85, -3.98], ["Ni", -7.84, 4.23, -12.38], ["Ni", -10.4, 0.94, -7.44], ["Ni", -7.89, 2.6, -10.29], ["Ni", -5.32, 2.62, -9.6], ["Ni", -7.8, 0.98, -6.75], ["Ni", -10.32, 0.85, -1.84], ["Ni", -7.88, 2.66, -4.64], ["Ni", -5.37, 2.77, -3.99], ["Ni", -7.7, 0.97, -1.13], ["Ni", -10.52, 7.55, -7.46], ["Ni", -8.03, 2.36, 1.23], ["Ni", -7.91, 7.46, -6.73], ["Ni", -10.48, 4.2, -7.47], ["Ni", -7.96, 5.87, -10.32], ["Ni", -5.32, 6.06, -9.63], ["Ni", -7.88, 4.29, -6.78], ["Ni", -10.29, 4.06, -1.73], ["Ni", -7.93, 5.96, -4.54], ["Ni", -5.34, 6.05, -3.92], ["Ni", -10.43, 10.76, -7.44], ["Ni", -7.99, 6.15, 1.09], ["Ni", -15.72, -0.97, -3.94], ["Ni", -7.83, 10.89, -6.8], ["Ni", -10.46, 7.8, -1.76], ["Ni", -7.96, 9.14, -4.77], ["Ni", -15.69, 2.45, -9.68], ["Ni", -7.85, 7.74, -1.06], ["Ni", -20.54, 0.85, -1.38], ["Ni", -18.4, 2.42, -4.41], ["Ni", -15.67, 2.48, -3.74], ["Ni", -10.5, 10.97, -1.75], ["Ni", -18.44, 5.67, -10.23], ["Ni", -15.81, 5.8, -9.54], ["Ni", -5.14, 0.66, -1.95], ["Ni", -2.87, 2.89, -4.65], ["Ni", -5.21, 7.47, -7.48], ["Ni", -13.0, -4.09, -4.63], ["Ni", -10.52, -4.04, -3.93], ["Ni", -12.99, 0.89, -12.5], ["Ni", -5.24, 4.37, -7.5], ["Ni", -2.62, 5.81, -10.28], ["Ni", -0.12, 5.72, -9.5], ["Ni", -2.63, 4.28, -6.78], ["Ni", -5.09, 4.37, -1.85], ["Ni", -13.14, -0.62, -10.36], ["Ni", -10.5, -0.61, -9.61], ["Ni", -12.97, -2.48, -6.85], ["Ni", -15.61, 4.11, -13.13], ["Ni", -13.08, -0.79, -4.63], ["Ni", -10.46, -0.68, -3.87], ["Ni", -12.98, 4.23, -12.39], ["Ni", -15.6, 1.05, -7.43], ["Ni", -13.06, 2.49, -10.34], ["Ni", -10.5, 2.56, -9.64], ["Ni", -13.0, 0.88, -6.73], ["Ni", -10.43, 0.89, -13.2], ["Ni", -15.82, 2.61, 1.64], ["Ni", -7.84, 0.8, -12.48], ["Ni", -10.44, -2.16, -7.49], ["Ni", -7.92, -0.66, -10.25], ["Ni", -15.76, 6.01, -3.92], ["Ni", -7.85, -2.24, -6.89], ["Nb", -13.31, 2.49, 0.78], ["Nb", -15.66, 4.08, -7.46], ["Nb", -10.7, 5.94, -3.6], ["Nb", -10.83, 6.15, 2.02], ["Nb", -12.95, 7.54, -0.83], ["Nb", -5.42, 2.54, 1.75], ["Nb", -7.6, 4.08, -0.69], ["Nb", -17.92, 0.67, -0.64], ["Nb", -18.24, 4.15, -6.54], ["Nb", -0.44, 2.36, -3.4], ["Nb", -2.31, 0.81, -1.29], ["Nb", -8.0, -3.97, -4.89]]}, "notes_on_the_results": {"doubts": ["A cell changed its shape by 5%, which a film's surroundings might not allow.", "A relaxation stopped early, with forces of up to 0.20 eV/Å and pressures of up to 0.3 GPa."]}, "run_times": ["relaxations with the learned potential PET-MAD, and not DFT, 4 runs (192 atoms): 35 to 1,372 s each on 4 vCPUs (AMD EPYC).", "PBEsol test for moments, in VASP, 4 runs (192 atoms): 892 to 1,704 s each on 32 vCPUs (AMD EPYC, Intel Xeon).", "PBEsol relaxation, in VASP, 8 runs (192 atoms): 627 to 5,326 s each on 32 vCPUs (AMD EPYC, Intel Xeon).", "r²SCAN single point with optical matrix elements, in VASP, 6 runs (192 atoms): 1,381 to 4,100 s each on 32 vCPUs (AMD EPYC, Intel Xeon).", "PBEsol single point with optical matrix elements, in VASP, 6 runs (192 atoms): 1,241 to 2,080 s each on 32 vCPUs (AMD EPYC).", "LDA single point with optical matrix elements, in VASP, 6 runs (192 atoms): 884 to 3,786 s each on 32 vCPUs (AMD EPYC, Intel Xeon)."]}